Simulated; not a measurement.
{"formula": "Er3BeCrS7", "space_group": "P6_3", "property": "Raman spectrum", "method": {"name": "harmonic modes at Γ, from force constants by displacements in r²SCAN, and Born charges and Raman tensors by perturbation theory in PBEsol, with Placzek's formula for a powder's areas at 532 nm and 300 K, off resonance", "program": "Our DFT code, with our own scripts for the modes, their symmetries and their areas", "known_error": "In our tests on 11 magnets with a gap, ten of them with a U, half of 62 measured Raman lines were met within 1.2%, and nine in ten within 3.8%."}, "notes": ["Strongest means of largest area. Widths aren't calculated, and a narrow line may stand taller.", "At third order our DFT code takes a magnet only in a GGA without a U, whose gap is usually far too narrow, and the response may then be several times too large. So the lines' areas, the permittivity and any longitudinal frequency are unsettled, and nothing that rests on them counts as a value.", "Only a few kinds of bond are examined in naming a mode's motion, so it may also stretch others.", "Polar modes are given at their transverse frequencies, with only the Raman area that is scattered within about 15 cm⁻¹ of those. Their longitudinal and oblique waves scatter at other frequencies, and are left out of the lines, the total and the shares.", "Scattering by magnons is left out.", "Our tests of these vibrations against measurement had no crystal with a partly filled 4f shell in the core.", "The remaining notes are on the crystal's structure and ground state.", "Er is calculated as trivalent, with its 4f electrons held in the core, so their moment and levels are left out. Its PAW file is pslibrary's, regenerated with an added f projector that was set by agreement with VASP.", "r²SCAN can choose the wrong magnetic order, or give one to a crystal that really has none."], "caution": "Some of these results are doubtful; see the notes after them.", "values": {"lines_allowed_by_symmetry": 34, "strongest_line_cm-1": null, "strongest_line_percent_of_area": null, "strongest_line_efficiency_1e-9_per_cm_per_sr": null, "total_efficiency_1e-9_per_cm_per_sr": null, "lines": [{"frequency_cm-1": 56, "symmetry": "A", "area_percent_of_strongest": null, "kinetic_energy_and_motion": "Er 91%"}, {"frequency_cm-1": 73, "symmetry": "E2", "area_percent_of_strongest": null, "kinetic_energy_and_motion": "Er 91%"}, {"frequency_cm-1": 79, "symmetry": "E1", "area_percent_of_strongest": null, "kinetic_energy_and_motion": "Er 93%"}, {"frequency_cm-1": 81, "symmetry": "E2", "area_percent_of_strongest": null, "kinetic_energy_and_motion": "Er 92%"}, {"frequency_cm-1": 88, "symmetry": "E1", "area_percent_of_strongest": null, "kinetic_energy_and_motion": "Er 82%"}, {"frequency_cm-1": 92, "symmetry": "A", "area_percent_of_strongest": null, "kinetic_energy_and_motion": "S 52%, Cr 28%, Er 20%"}, {"frequency_cm-1": 103, "symmetry": "E2", "area_percent_of_strongest": null, "kinetic_energy_and_motion": "Er 90%"}, {"frequency_cm-1": 134, "symmetry": "E1", "area_percent_of_strongest": null, "kinetic_energy_and_motion": "S 38%, Er 34%, Cr 28%"}, {"frequency_cm-1": 148, "symmetry": "A", "area_percent_of_strongest": null, "kinetic_energy_and_motion": "Er 57%, S 31%"}, {"frequency_cm-1": 166, "symmetry": "A", "area_percent_of_strongest": null, "kinetic_energy_and_motion": "S 60%, Er 39%"}, {"frequency_cm-1": 169, "symmetry": "E1", "area_percent_of_strongest": null, "kinetic_energy_and_motion": "S 74%; shifts BeS₄ groups"}, {"frequency_cm-1": 179, "symmetry": "E2", "area_percent_of_strongest": null, "kinetic_energy_and_motion": "S 81%"}, {"frequency_cm-1": 188, "symmetry": "E2", "area_percent_of_strongest": null, "kinetic_energy_and_motion": "Cr 50%, S 49%"}, {"frequency_cm-1": 197, "symmetry": "A", "area_percent_of_strongest": null, "kinetic_energy_and_motion": "S 79%, Er 16%"}, {"frequency_cm-1": 220, "symmetry": "E2", "area_percent_of_strongest": null, "kinetic_energy_and_motion": "S 89%"}, {"frequency_cm-1": 225, "symmetry": "E1", "area_percent_of_strongest": null, "kinetic_energy_and_motion": "S 96%"}, {"frequency_cm-1": 227, "symmetry": "A", "area_percent_of_strongest": null, "kinetic_energy_and_motion": "S 87%; turns BeS₄ groups"}, {"frequency_cm-1": 232, "symmetry": "E2", "area_percent_of_strongest": null, "kinetic_energy_and_motion": "S 89%"}, {"frequency_cm-1": 242, "symmetry": "E1", "area_percent_of_strongest": null, "kinetic_energy_and_motion": "S 96%"}, {"frequency_cm-1": 256, "symmetry": "E1", "area_percent_of_strongest": null, "kinetic_energy_and_motion": "S 99%"}, {"frequency_cm-1": 257, "symmetry": "E2", "area_percent_of_strongest": null, "kinetic_energy_and_motion": "S 93%"}, {"frequency_cm-1": 270, "symmetry": "E1", "area_percent_of_strongest": null, "kinetic_energy_and_motion": "S 92%; bends BeS₄ groups"}, {"frequency_cm-1": 275, "symmetry": "A", "area_percent_of_strongest": null, "kinetic_energy_and_motion": "Cr 50%, S 50%; stretches Cr–S"}, {"frequency_cm-1": 277, "symmetry": "E2", "area_percent_of_strongest": null, "kinetic_energy_and_motion": "S 73%, Cr 26%; stretches Cr–S"}, {"frequency_cm-1": 291, "symmetry": "E2", "area_percent_of_strongest": null, "kinetic_energy_and_motion": "S 90%; stretches Cr–S"}, {"frequency_cm-1": 299, "symmetry": "E2", "area_percent_of_strongest": null, "kinetic_energy_and_motion": "S 94%"}, {"frequency_cm-1": 303, "symmetry": "E1", "area_percent_of_strongest": null, "kinetic_energy_and_motion": "S 84%"}, {"frequency_cm-1": 321, "symmetry": "A", "area_percent_of_strongest": null, "kinetic_energy_and_motion": "S 95%; bends BeS₄ groups"}, {"frequency_cm-1": 334, "symmetry": "A", "area_percent_of_strongest": null, "kinetic_energy_and_motion": "S 98%; stretches Cr–S"}, {"frequency_cm-1": 340, "symmetry": "A", "area_percent_of_strongest": null, "kinetic_energy_and_motion": "S 99%; stretches Be–S symmetrically"}, {"frequency_cm-1": 355, "symmetry": "E1", "area_percent_of_strongest": null, "kinetic_energy_and_motion": "S 62%, Cr 36%; stretches Cr–S"}, {"frequency_cm-1": 509, "symmetry": "E1", "area_percent_of_strongest": null, "kinetic_energy_and_motion": "Be 85%; stretches Be–S antisymmetrically"}, {"frequency_cm-1": 527, "symmetry": "E2", "area_percent_of_strongest": null, "kinetic_energy_and_motion": "Be 83%, S 16%; stretches Be–S antisymmetrically"}, {"frequency_cm-1": 536, "symmetry": "A", "area_percent_of_strongest": null, "kinetic_energy_and_motion": "Be 88%; stretches Be–S antisymmetrically"}], "optical_modes_by_where_symmetry_allows_them": {"Raman": "12E2", "Raman and infrared": "11A + 11E1", "neither Raman nor infrared": "12B"}, "mean_electronic_permittivity_in_PBEsol": null}, "structure": {"cell": {"a": 9.484, "c": 5.999}, "sites": [["Er", "6c", 0.1549, 0.3958, 0], ["Be", "2b", "1/3", "2/3", 0.4129], ["Cr", "2a", 0, 0, 0.3344], ["S", "2b", "1/3", "2/3", 0.764], ["S", "6c", 0.099, 0.2291, 0.5907], ["S", "6c", 0.0999, 0.5791, 0.2767]], "relaxed_in": "r²SCAN", "starting_structure": "a calculated one from the Materials Project"}, "ground_state": {"method": "r²SCAN", "program": "our DFT code", "energy_above_hull_meV_per_atom": 55, "magnetic_order_without_4f_moments": "antiferromagnetic"}, "notes_on_the_results": {"notes": ["By the unsettled areas, the line of largest area, at 148 cm⁻¹ and of symmetry A, has an efficiency of 2410 × 10⁻⁹ per cm and steradian, and 23% of the area of all the transverse lines. Together, they have 10461 × 10⁻⁹ per cm and steradian.", "The line at 334 cm⁻¹ is 90% as strong as the strongest, so a small error could make them change places.", "In the vibration at 148 cm⁻¹, with the largest move of an atom taken as 0.1 Å, the first-order changes of length include −0.02 to +0.04 Å for Cr–S (2.39 to 2.43 Å long, and changing most at 2.43) and −0.05 to +0.13 Å for Er–S (2.64 to 2.99 Å long, and changing most at 2.99).", "For the three strongest lines by the unsettled areas, the sites with at least 15% of the kinetic energy are: Er (57%) and S2 (28%) in the A line at 148 cm⁻¹; S2 (76%) and S1 (16%) in the A line at 334 cm⁻¹; S2 (46%), Cr (28%) and Er (20%) in the A line at 92 cm⁻¹. An element's sites are numbered in the structure's order.", "With a least direct gap of only 1.08 eV in PBEsol, the Raman strengths are rough, and in our test a gap of 1.2 eV gave ZnO the wrong strongest line. They grow fast as a gap narrows, so any error in the gap shows in them, and a laser of 2.33 eV that is near the real gap, or above it, gives other strengths, by resonance.", "A separate calculation of its harmonic spectrum, by frozen waves, found no imaginary mode at its own wavevectors.", "The remaining notes are on the crystal's structure and ground state.", "Without a U, the gap in r²SCAN of a compound with moments on an open d shell can be several times too narrow."]}, "run_times": {"this_property": ["Our DFT code, r²SCAN finite-difference Γ-point phonons with their ground state, 2 runs (24 atoms, spin-polarised): 49 min (96 k-points) and 2.7 h (243 k-points) on 16 vCPUs (Intel Xeon).", "Our DFT code, PBEsol single point, 2 runs (24 atoms, 36 k-points, spin-polarised): 62 to 89 s each on 4 vCPUs (Intel Xeon).", "Our DFT code, PBEsol single point, 2 runs (24 atoms, spin-polarised): 12 s (96 k-points) and 33 s (112 k-points) on 16 vCPUs.", "Our DFT code, PBEsol DFPT Raman tensors and χ⁽²⁾ with their ground state (24 atoms, 36 k-points, 6×6×6 k-mesh for the field's response in a reduced basis, spin-polarised): 56 min on 32 vCPUs (AMD EPYC).", "Our DFT code, PBEsol DFPT permittivity and Born charges with their ground state (24 atoms, 96 k-points, 288-point k-mesh for the field's response in a reduced basis, spin-polarised): 9.1 min on 32 vCPUs (Intel Xeon).", "Our DFT code, PBEsol single point with band energies, 3 runs (24 atoms, 112 k-points, spin-polarised): from 19 s (bands at 9 k-points) to 81 s (bands at 59 k-points) on 16 vCPUs, summing to 2.6 min.", "Together these used 92 vCPU-hours."]}}